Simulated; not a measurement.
{"material": "amorphous Hf₀.₈Sn₀.₂O₂ on 4H-SiC", "family": "amorphous insulators on GaN and silicon carbide", "design": {"channel": "4H-SiC", "host": "Hf", "guest": "Sn", "share": 0.2, "nitrogen": 0}, "what": "one cell of amorphous Hf₀.₈Sn₀.₂O₂", "formula": "Hf28Sn7O70", "method": "Quenched from the melt with the learned potential PET-MAD, which also gave the vibrations, and relaxed with its cell in r²SCAN (our DFT code). The gap with vibrations is from one snapshot, so its difference from the gap at rest is noisy. A gap is at Γ. It passes over one filled level for every 20 anions, and up to as many empty ones that are spread over fewer than ten atoms. The optical permittivity is from r²SCAN in VASP.", "check_against_measurements": {"summary": "Barriers for holes were compared with 18 photoemission values from three groups, mostly of simple oxides on GaN. A change of insulator within one group's values was 0.63 eV off, against 1.03 eV for predicting no change, but among the metal oxides alone it was hardly better than predicting no change. Barriers for electrons failed the same check (1.6 eV off, no better than no change), and oxynitrides, the interface's own dipole and the other properties are unchecked.", "properties": {"barrier for holes": {"bar": "missed, with an error in a change of 0.63 eV, where 0.5 was allowed and predicting no change gives 1.03", "least_change_taken_as_resolved": "0.65 eV"}}, "failed": {"barrier for electrons": "an error in a change of 1.63 eV, against a bar of 0.50 and 1.60 for predicting no change"}}, "known_limit": "Against 12 measured cases on GaN and SiC, ten of this method's conduction edges were within about 0.8 eV, as often high as low. MgO's was about 3 eV too low, and that of an oxide of Al and Ti 1.5 eV too high. So a change in the barrier for electrons between insulators was no better than predicting none.", "caveats": ["By our own rule, a cell is partly crystallised if its cations' strongest Bragg peak is over half a perfect crystal's. Glassy ones have 0.15 to 0.4 of it, and some lie between.", "The hybrid's gaps of these glasses can miss those of real films by about 2 eV either way. Silica's is 9.9 eV against a measured 8.9 (Afanas'ev and Stesmans, 2000), and MgO's barriers on GaN are 2.3 eV for holes and 0.1 for electrons, against a measured 1.2 and 2.8 (Supardan and colleagues, 2019)."], "quench_ps": 13.8, "partly_crystallised": false, "density_g_cm3": 8.201, "optical_permittivity_zz": 3.985, "gap_ev": {"r2scan": 3.655, "hse06": 4.716, "dielectric_dependent_pbe0": 5.478, "dielectric_dependent_pbe0_with_vibrations": 5.43}, "cations": {"Hf": {"anions_around": 6.357, "median_bond_angstrom": 2.103}, "Sn": {"anions_around": 5.571, "median_bond_angstrom": 2.048}}, "largest_force_left_ev_angstrom": 0.056, "structure_from_learned_potential": {"lattice_angstrom": [[11.306, 0.0, 0.0], [0.0, 11.306, 0.0], [0.0, 0.0, 11.306]], "sites_fractional": [["Hf", 0.1399, 0.1461, 0.5406], ["O", 0.2415, 0.3671, 0.0589], ["Hf", 0.2189, 0.7015, 0.4808], ["Sn", 0.4285, 0.5166, 0.2508], ["Hf", 0.8165, 0.6829, 0.1531], ["O", 0.6444, 0.928, 0.9445], ["O", 0.0368, 0.171, 0.9522], ["Hf", 0.9444, 0.9638, 0.1657], ["Sn", 0.9126, 0.2911, 0.6481], ["O", 0.5022, 0.1764, 0.5322], ["Hf", 0.9425, 0.4549, 0.2241], ["O", 0.8115, 0.4802, 0.0921], ["O", 0.5725, 0.1421, 0.7518], ["O", 0.8545, 0.3356, 0.8198], ["O", 0.5976, 0.9062, 0.5962], ["O", 0.5981, 0.4789, 0.2735], ["O", 0.4636, 0.5871, 0.895], ["Hf", 0.1972, 0.1743, 0.8505], ["O", 0.9604, 0.8698, 0.8283], ["O", 0.4367, 0.1837, 0.2011], ["O", 0.3984, 0.8169, 0.9491], ["Hf", 0.6946, 0.0684, 0.0363], ["O", 0.2748, 0.8286, 0.2225], ["Hf", 0.1038, 0.2392, 0.1046], ["Hf", 0.4348, 0.2536, 0.6862], ["O", 0.3578, 0.4006, 0.6313], ["Sn", 0.9782, 0.8677, 0.4712], ["O", 0.9864, 0.4502, 0.643], ["O", 0.2881, 0.6072, 0.3318], ["O", 0.1388, 0.3456, 0.8223], ["O", 0.333, 0.945, 0.6935], ["O", 0.0077, 0.3947, 0.0443], ["O", 0.0862, 0.5475, 0.2881], ["O", 0.9895, 0.6419, 0.1109], ["Hf", 0.9419, 0.0574, 0.8468], ["O", 0.633, 0.7289, 0.8527], ["O", 0.2466, 0.1504, 0.0335], ["Hf", 0.4011, 0.255, 0.046], ["Hf", 0.6828, 0.9349, 0.3247], ["O", 0.1499, 0.3243, 0.5182], ["O", 0.0406, 0.7429, 0.5966], ["O", 0.7279, 0.0796, 0.4388], ["Hf", 0.5538, 0.7798, 0.0138], ["Hf", 0.7709, 0.8436, 0.8311], ["O", 0.1338, 0.0119, 0.8224], ["Hf", 0.9072, 0.6146, 0.6536], ["O", 0.1667, 0.7715, 0.8543], ["O", 0.8404, 0.7374, 0.9677], ["Hf", 0.8602, 0.4765, 0.9162], ["O", 0.8155, 0.8466, 0.2183], ["O", 0.8035, 0.8539, 0.4563], ["O", 0.0931, 0.9668, 0.5666], ["O", 0.2816, 0.7329, 0.6487], ["Sn", 0.6324, 0.4697, 0.1013], ["Hf", 0.6745, 0.2703, 0.8328], ["O", 0.7863, 0.152, 0.9131], ["O", 0.3521, 0.3781, 0.3333], ["O", 0.4528, 0.6778, 0.1732], ["O", 0.656, 0.6459, 0.0838], ["O", 0.2585, 0.1184, 0.4146], ["Hf", 0.1892, 0.4275, 0.3758], ["O", 0.3734, 0.7997, 0.4529], ["O", 0.0904, 0.3271, 0.2656], ["O", 0.7469, 0.2377, 0.6484], ["Hf", 0.0195, 0.7469, 0.9559], ["Hf", 0.5919, 0.5627, 0.7814], ["O", 0.4596, 0.4244, 0.0905], ["O", 0.094, 0.7746, 0.3705], ["O", 0.9812, 0.1376, 0.1877], ["O", 0.7947, 0.0036, 0.7328], ["O", 0.6056, 0.7748, 0.3743], ["Hf", 0.1507, 0.7041, 0.2042], ["O", 0.0178, 0.1651, 0.7118], ["Hf", 0.1955, 0.429, 0.6676], ["Hf", 0.4229, 0.1467, 0.3706], ["O", 0.5032, 0.9908, 0.3526], ["Hf", 0.6906, 0.7319, 0.5283], ["O", 0.7981, 0.763, 0.6754], ["Hf", 0.1483, 0.471, 0.9541], ["O", 0.7988, 0.5948, 0.5253], ["O", 0.8462, 0.3259, 0.2953], ["O", 0.5822, 0.2086, 0.9965], ["Hf", 0.8695, 0.1638, 0.3433], ["O", 0.6689, 0.4382, 0.9279], ["O", 0.8471, 0.5874, 0.2902], ["Sn", 0.667, 0.0766, 0.6123], ["O", 0.5724, 0.8895, 0.1637], ["O", 0.8681, 0.982, 0.0076], ["O", 0.2071, 0.6297, 0.0372], ["O", 0.1776, 0.5416, 0.5271], ["O", 0.5455, 0.6734, 0.6334], ["O", 0.0034, 0.5786, 0.8735], ["O", 0.5628, 0.3836, 0.7367], ["Hf", 0.4371, 0.8231, 0.2798], ["O", 0.0644, 0.8488, 0.1054], ["O", 0.2371, 0.542, 0.8093], ["Hf", 0.1683, 0.8785, 0.7128], ["O", 0.3719, 0.2376, 0.8616], ["O", 0.7547, 0.0687, 0.2096], ["O", 0.2563, 0.1832, 0.6719], ["Sn", 0.3134, 0.6789, 0.8933], ["O", 0.9597, 0.1984, 0.4935], ["O", 0.7823, 0.5564, 0.7735], ["Sn", 0.4379, 0.8283, 0.6176], ["O", 0.9624, 0.9943, 0.3485]]}, "structure_after_r2scan": {"lattice_angstrom": [[11.02, 0.245, -0.004], [0.245, 11.747, -0.115], [-0.004, -0.115, 10.874]], "sites_fractional": [["Hf", 0.132, 0.1471, 0.5359], ["O", 0.2291, 0.3725, 0.0809], ["Hf", 0.2346, 0.6889, 0.5059], ["Sn", 0.4337, 0.4787, 0.2932], ["Hf", 0.7873, 0.7063, 0.1404], ["O", 0.6438, 0.9454, 0.9153], ["O", 0.0271, 0.1778, 0.9568], ["Hf", 0.9538, 0.9711, 0.1723], ["Sn", 0.9077, 0.2912, 0.6576], ["O", 0.5012, 0.1732, 0.5243], ["Hf", 0.9168, 0.4741, 0.2394], ["O", 0.793, 0.5161, 0.0996], ["O", 0.5685, 0.1513, 0.7543], ["O", 0.8453, 0.3364, 0.8341], ["O", 0.6228, 0.9128, 0.6199], ["O", 0.6094, 0.4446, 0.2784], ["O", 0.4686, 0.5895, 0.8736], ["Hf", 0.1929, 0.1763, 0.8551], ["O", 0.9469, 0.8783, 0.8168], ["O", 0.4501, 0.1732, 0.198], ["O", 0.3841, 0.8104, 0.9517], ["Hf", 0.6955, 0.0716, 0.0256], ["O", 0.2883, 0.7923, 0.2222], ["Hf", 0.0885, 0.2528, 0.1098], ["Hf", 0.4296, 0.2563, 0.681], ["O", 0.3492, 0.3976, 0.6183], ["Sn", 0.9942, 0.8743, 0.4813], ["O", 0.9871, 0.436, 0.6793], ["O", 0.2948, 0.5695, 0.3815], ["O", 0.1395, 0.3452, 0.8441], ["O", 0.3542, 0.9266, 0.6861], ["O", 0.9895, 0.4122, 0.0536], ["O", 0.0775, 0.5553, 0.2847], ["O", 0.9648, 0.6658, 0.1101], ["Hf", 0.942, 0.0553, 0.844], ["O", 0.5939, 0.7594, 0.7867], ["O", 0.2423, 0.1652, 0.0423], ["Hf", 0.3982, 0.2628, 0.0535], ["Hf", 0.6901, 0.935, 0.3277], ["O", 0.137, 0.3232, 0.5248], ["O", 0.0743, 0.7605, 0.6122], ["O", 0.7278, 0.0771, 0.4372], ["Hf", 0.5559, 0.8049, 0.9733], ["Hf", 0.7577, 0.8555, 0.7703], ["O", 0.1389, 0.0122, 0.8362], ["Hf", 0.9569, 0.6076, 0.6558], ["O", 0.1556, 0.7708, 0.8532], ["O", 0.8084, 0.7622, 0.9485], ["Hf", 0.8472, 0.4838, 0.9174], ["O", 0.8252, 0.8588, 0.2108], ["O", 0.8223, 0.8408, 0.4501], ["O", 0.1014, 0.9767, 0.5803], ["O", 0.3219, 0.7116, 0.6785], ["Sn", 0.6021, 0.5047, 0.1029], ["Hf", 0.6674, 0.2794, 0.8407], ["O", 0.7824, 0.1475, 0.8956], ["O", 0.3344, 0.3493, 0.342], ["O", 0.4771, 0.6306, 0.2234], ["O", 0.6309, 0.6625, 0.0482], ["O", 0.2465, 0.1123, 0.401], ["Hf", 0.1737, 0.4279, 0.3879], ["O", 0.3913, 0.7785, 0.4639], ["O", 0.0659, 0.3431, 0.2767], ["O", 0.7417, 0.2421, 0.6475], ["Hf", 0.9961, 0.7589, 0.9473], ["Hf", 0.5936, 0.5532, 0.7483], ["O", 0.4444, 0.4255, 0.1032], ["O", 0.1124, 0.7711, 0.3836], ["O", 0.9829, 0.1431, 0.1994], ["O", 0.8101, 0.0103, 0.7038], ["O", 0.6292, 0.7754, 0.3635], ["Hf", 0.1398, 0.7076, 0.2022], ["O", 0.0244, 0.1701, 0.7173], ["Hf", 0.186, 0.4194, 0.6818], ["Hf", 0.4181, 0.1281, 0.3647], ["O", 0.502, 0.9742, 0.3518], ["Hf", 0.7449, 0.6846, 0.4759], ["O", 0.8252, 0.7371, 0.6503], ["Hf", 0.1423, 0.4789, 0.9728], ["O", 0.8774, 0.5633, 0.5072], ["O", 0.8327, 0.3358, 0.2941], ["O", 0.5843, 0.2155, 0.9991], ["Hf", 0.8573, 0.1766, 0.3376], ["O", 0.6597, 0.4415, 0.9346], ["O", 0.8074, 0.6204, 0.3001], ["Sn", 0.6644, 0.0862, 0.6102], ["O", 0.579, 0.8703, 0.1506], ["O", 0.877, 0.9959, 0.0108], ["O", 0.2081, 0.6281, 0.0412], ["O", 0.1394, 0.5501, 0.5604], ["O", 0.5902, 0.6431, 0.583], ["O", 0.9899, 0.5919, 0.872], ["O", 0.5601, 0.3844, 0.7252], ["Hf", 0.4542, 0.7955, 0.2825], ["O", 0.0678, 0.8494, 0.1039], ["O", 0.2265, 0.5351, 0.8169], ["Hf", 0.188, 0.8862, 0.7223], ["O", 0.3701, 0.2472, 0.8648], ["O", 0.7523, 0.0705, 0.2083], ["O", 0.2583, 0.1809, 0.6699], ["Sn", 0.3098, 0.6742, 0.877], ["O", 0.9506, 0.2038, 0.4936], ["O", 0.775, 0.5549, 0.7649], ["Sn", 0.4799, 0.8065, 0.6308], ["O", 0.9692, 0.9988, 0.3598]]}, "run_times": ["r²SCAN and HSE06 on the channel's crystal in our DFT code (8 atoms): 8 s on 16 vCPUs (Intel Xeon).", "melt, quench and vibrations of the glass with PET-MAD, 6 runs (105 atoms): 1,996 to 2,386 s each on 4 vCPUs (AMD EPYC).", "r²SCAN relaxation of the glass in our DFT code, 6 runs (105 atoms): 234 to 1,373 s each on 16 vCPUs (Intel Xeon).", "levels of the glass in our DFT code, once with HSE06 and twice with dielectric-dependent PBE0, 6 runs (105 atoms): 673 to 1,485 s each on 16 vCPUs (Intel Xeon).", "melt and quench of the insulator on the channel with PET-MAD, 10 runs (270 atoms): 1,132 to 1,553 s each on 16 vCPUs (AMD EPYC, Intel Xeon).", "r²SCAN relaxation of the stack in our DFT code, 10 runs (366 atoms): 255 to 755 s each on 16 vCPUs (Intel Xeon)."]}